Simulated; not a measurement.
{"formula": "Ti3V3Ir2", "space_group": "R32", "property": "electric field gradients and quadrupole couplings", "method": {"name": "r²SCAN", "program": "dft", "known_error": "These runs use the DFT code's usual PAW data, as the ground state did."}, "notes": ["The gradients are for atoms at rest. Vzz is the tensor's principal value of largest size. A coupling is the size of eQVzz/h, for the isotope's tabulated quadrupole moment Q (Stone, IAEA, INDC(NDS)-0833, 2021).", "Spin–orbit coupling is left out, which can move the gradients at and beside Ir. In our tests it moved some heavy elements' by next to nothing, and Bi's in Bi₂Se₃ by over half.", "The gradients are those of the magnetic state, whose order, uneven filling of the orbitals or slight distortion can give a site a gradient or an asymmetry that the structure's symmetry forbids. Where it makes a site's atoms differ, the largest is given. An NQR line leaves out the hyperfine field of that order, which would split it."], "caution": "Some of these results are doubtful; see the notes after them.", "values": {"sites": {"Ti": {"Vzz_1e21_V_per_m2": 4.32, "asymmetry": 0.05, "isotope": "49Ti", "quadrupole_coupling_size_MHz": 25.8, "highest_NQR_line_MHz": 5.53}, "V": {"Vzz_1e21_V_per_m2": 3.17, "asymmetry": 0.03, "isotope": "51V", "quadrupole_coupling_size_MHz": 3.98, "highest_NQR_line_MHz": 0.854}, "Ir": {"Vzz_1e21_V_per_m2": -0.8, "asymmetry": 0.0, "Vzz_axis": "along c", "isotope": "191Ir", "quadrupole_coupling_size_MHz": 15.8, "highest_NQR_line_MHz": 7.9}}}, "structure": {"cell": {"a": 6.913, "c": 8.427}, "sites": [["Ti", "9d", 0.7511, 0, 0], ["V", "9e", 0.2498, 0, 0.5], ["Ir", "6c", 0, 0, 0.2533]], "relaxed_in": "r²SCAN", "starting_structure": "a calculated one from the Open Quantum Materials Database"}, "ground_state": {"method": "r²SCAN", "program": "dft", "energy_above_hull_meV_per_atom": 58, "magnetic_order": "antiferromagnetic"}, "notes_on_the_results": {"notes": ["By Löwdin's projections in the DFT code, Ir's d orbitals hold 7.92 electrons, and dxy + dx²−y² − (dxz + dyz)/2 − dz² is 0.00, with z along the axis of Vzz. These counts move charge from anions to cations, so they compare only between sites with like neighbours, and to about 0.03 electron. A positive imbalance makes Vzz more positive, but uneven p orbitals, which aren't counted, often outweigh it.", "The gradient at Ir is less sure than the known error says.", "At Ti and V, a coarser mesh of k-points may change the gradient by up to a quarter, or by 0.04 × 10²¹ V/m² where it is small.", "The remaining notes are on the crystal's structure and ground state.", "Only some starts reach its moments, and DFT often gives such a metal moments that the real one lacks, so this one's may not be real."]}, "run_times": {"this_property": ["r²SCAN single point with electric field gradients (16 atoms, 9×9×9 k-mesh, spin-polarised): 2.2 min on 16 vCPUs (Intel Xeon).", "r²SCAN single point with electric field gradients on a coarser k-mesh as a check (16 atoms, 7×7×7 k-mesh, spin-polarised): 13 min on 4 vCPUs (Intel Xeon).", "r²SCAN single point (16 atoms, 7×7×7 k-mesh, spin-polarised): 40 s on 16 vCPUs (AMD EPYC).", "Together these used 98 vCPU-minutes."]}}